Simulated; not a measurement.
{"formula": "Zr3CoC", "space_group": "Cmcm", "property": "magnetocrystalline anisotropy and orbital moments", "method": {"name": "r²SCAN with spin–orbit coupling, in the projected form, by second variation, summed by tetrahedra", "program": "dft", "known_error": "On 20 ferromagnetic metals in our tests, given their measured structures and orders, it had the measured easy direction for 16 and the anisotropy constant within a factor of two for 10, but another order can reverse its sign. r²SCAN has no unique form for spins that can tilt. On 60 random magnets with small cells, in the DFT code but with smearing, older PAW data and coarser k-meshes, the spin–orbit part in its multicollinear form, which we trust less, differed from the projected form's by a median of 21%, and had the other sign for 6. In the projected form, second variation came within 10% of self-consistent runs for 56 of the 58 of those that had both."}, "notes": ["The anisotropy is for 0 K, and includes the dipolar energy. We haven't tested the orbital moments against measurements.", "An element's sites are numbered as they come in the structure.", "The remaining notes are on the crystal's structure and ground state.", "r²SCAN puts the magnetic metals Cr, Fe and Co too low in energy beside many of their compounds, so one that has been made can seem unstable, most of all where that element is among its competing phases.", "r²SCAN can give a metal moments that are too large, or that the real one lacks, and can choose the wrong order."], "caution": "The crystal's structure or ground state is in some doubt; see the notes after the results.", "structure": {"cell": {"a": 3.319, "b": 11.338, "c": 8.896}, "sites": [["Zr", "4c", 0, 0.0677, 0.25], ["Zr", "8f", 0, 0.3681, 0.0647], ["Co", "4c", 0, 0.7491, 0.25], ["C", "4a", 0, 0, 0]], "relaxed_in": "r²SCAN", "starting_structure": "a calculated one from the Open Quantum Materials Database"}, "values": {"anisotropy_constant_MJ_per_m3": 0.047, "anisotropy_energy_meV_per_magnetic_atom": 0.025, "easy_axis": "b", "hard_axis": "a", "direction_is_clear_of_the_k_point_error": true, "orbital_moments_μB": {"spins along b": {"Zr1": -0.002, "Zr2": -0.005, "Co": 0.055}, "spins along c": {"Zr1": -0.006, "Zr2": -0.005, "Co": 0.053}}}, "ground_state": {"method": "r²SCAN", "program": "dft", "energy_above_hull_meV_per_atom": 70, "magnetic_order": "antiferromagnetic", "kind_of_order_is_decided_in_this_method": false}, "notes_on_the_results": {"notes": ["In the calculated order, spins are parallel out to 4.75 Å, and opposed in all of the Co–Co pairs at 5.91 Å and in none at 6.64 Å. The real crystal's pattern can be another.", "Spin–orbit coupling is added to the collinear state by second variation. In r²SCAN the spin moments within atomic spheres are Zr1 ±0.06, Zr2 ±0.08, Co ±1.13 μB.", "The easiest direction is b. Spins along c cost 0.0248 meV per magnetic atom more, and along a, the hardest, 0.0395. The barrier between the first two is K = 0.047 MJ/m³, to within about 0.014 from the k-points and how they are summed.", "In meV per magnetic atom, the energy along c less that along b is made of +0.0255 from spin–orbit coupling in second variation with smearing, +0.0001 from removing the smearing and −0.0008 from the dipolar fields between the atoms (without a sample's shape). Half the change in each element's spin–orbit energy is Zr +0.0361, Co −0.0109, C +0.0003. That splits what two elements cause together equally between them, and would add up to the first part if second order were exact.", "Orbital moments are means over a site's atoms, projected on orthogonalised (Löwdin) atomic orbitals, in second variation, and positive where parallel to the atom's spin.", "The dipolar part is summed over the spin density of the run without spin–orbit coupling. It leaves out each atom's field on itself, taking an atom to be all the points that lie nearest to it. With touching spheres as the atoms, it would be −0.0009 meV per magnetic atom, in place of −0.0008.", "In its projected form, r²SCAN sees the spin density only along the direction that is being tested, so a tilt of the spins away from that direction has no exchange field.", "The finest k-mesh has 1,296 points. The directions' energies are summed on it by tetrahedra, which have no smearing but converge more slowly with the k-mesh. The density, the spin and orbital moments and the elements' shares have a Gaussian smearing of 0.1 eV. The PAW data and the cutoff, of 561 eV, are the defaults of the DFT code.", "The remaining notes are on the crystal's structure and ground state.", "The magnetic order is undecided, since the lowest states are too close to rank with confidence."]}, "run_times": {"this_property": ["r²SCAN single point (20 atoms, 162 k-points, spin-polarised): 43 s on 8 vCPUs (Intel Xeon).", "NumPy and SciPy, dipolar sum over the spin density: 8 s on 8 vCPUs (Intel Xeon).", "r²SCAN single point with force-theorem magnetic anisotropy, continued from the converged state (20 atoms, 162 k-points, 1,296-point k-mesh for the non-self-consistent bands, spin-polarised): 11 min on 8 vCPUs (Intel Xeon).", "Together these used 92 vCPU-minutes."]}}